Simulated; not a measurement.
{"formula": "Ba2AgSi", "space_group": "Amm2", "property": "Bader charges", "method": {"name": "r²SCAN, with Bader's analysis of the density", "program": "our DFT code", "known_error": "In our tests on over 100 crystals, our DFT code's and VASP's mean charges of an element differed by 0.01 e in the median, and by about 0.3 e at most, in perchlorates, where our DFT code's match a calculation with all the electrons."}, "notes": ["Sites are numbered by element in the order of the structure's list, and are given only where an element's atoms differ by 0.05 e or more.", "A Bader charge is not an oxidation state: in a salt it's usually smaller, and in an alloy it also counts how the atoms share the space.", "Our own script averages the atoms' charges, and gives any maximum of the density on a bond between two like atoms of a non-metal or metalloid to those atoms.", "Electrons between the atoms, as in an electride, count as an atom's unless the density has a maximum there."], "caution": "The crystal's structure or ground state is in some doubt; see the notes after the results.", "structure": {"cell": {"a": 4.735, "b": 5.169, "c": 11.169}, "sites": [["Ba", "2a", 0, 0, 0], ["Ba", "2b", 0.5, 0, 0.2961], ["Ag", "2a", 0, 0, 0.688], ["Si", "2b", 0.5, 0, 0.6025]], "relaxed_in": "r²SCAN", "starting_structure": "a calculated one from the Alexandria database"}, "values": {"mean_charges_e": {"Ba": 1.1, "Ag": -0.98, "Si": -1.22}, "charges_of_unlike_sites_e": {"Ba1": 1.15, "Ba2": 1.05}, "mean_basin_volumes_Å3": {"Ba": 33.3, "Ag": 33.7, "Si": 36.5}}, "ground_state": {"method": "r²SCAN", "program": "our DFT code", "energy_above_hull_meV_per_atom": 80, "magnetic_order": "ferromagnetic", "kind_of_order_is_decided_in_this_method": false}, "notes_on_the_results": {"notes": ["The remaining notes are on the crystal's structure and ground state.", "The magnetic order is undecided, since a rougher run with opposed spins, which are slight within the atomic spheres, ended near or below parallel spins and wasn't followed up. DFT often gives a metal weak moments that the real one lacks, so this one's may not be real."]}, "run_times": {"this_property": ["Our DFT code, r²SCAN single point with Bader charges (4 atoms, 1,512 k-points, spin-polarised): 1.8 min on 16 vCPUs (Intel Xeon)."]}}